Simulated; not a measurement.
{"formula": "Sr2Mg16Zn", "space_group": "R3m", "property": "Bader charges", "method": {"name": "r²SCAN, with Bader's analysis of the density", "program": "our DFT code", "known_error": "In our tests on over 100 crystals, our DFT code's and VASP's mean charges of an element differed by 0.01 e in the median, and by about 0.3 e at most, in perchlorates, where our DFT code's match a calculation with all the electrons."}, "notes": ["A Bader charge is not an oxidation state: in a salt it's usually smaller, and in an alloy it also counts how the atoms share the space.", "Our own script averages the atoms' charges, and gives any maximum of the density on a bond between two like atoms of a non-metal or metalloid to those atoms.", "Electrons between the atoms, as in an electride, count as an atom's unless the density has a maximum there."], "caution": "Some of these results are doubtful; see the notes after them.", "structure": {"cell": {"a": 10.42, "c": 15.28}, "sites": [["Sr", "3a", 0, 0, 0], ["Sr", "3a", 0, 0, 0.3307], ["Mg", "3a", 0, 0, 0.5809], ["Mg", "9b", 0.1663, 0.8337, 0.1531], ["Mg", "9b", 0.1665, 0.8335, 0.845], ["Mg", "9b", 0.1698, 0.8302, 0.4994], ["Mg", "18c", 0.0001, 0.2962, 0.6662], ["Zn", "3a", 0, 0, 0.7721]], "relaxed_in": "r²SCAN", "starting_structure": "a calculated one from the Alexandria database"}, "values": {"mean_charges_e": {"Sr": 1.28, "Mg": null, "Zn": -1.6}, "mean_basin_volumes_Å3": {"Sr": 23.5, "Mg": 17.6, "Zn": 37.0}, "electrons_outside_the_atoms_per_formula_unit": null}, "ground_state": {"method": "r²SCAN", "program": "our DFT code", "energy_above_hull_meV_per_atom": 27, "magnetic_order": "none"}, "notes_on_the_results": {"notes": ["The density has maxima away from the nuclei, whose 10.91 electrons per formula unit belong to no atom.", "Some are so faint that a small change of the density could remove them. Mg has +0.62 e with them and about −0.06 without, so its charge is not settled.", "The basins leave out 24% of the cell, where the density is under 0.001 electrons per bohr³ or belongs to no atom."]}, "run_times": {"this_property": ["Our DFT code, r²SCAN single point with Bader charges (19 atoms, 200 k-points): 44 s on 16 vCPUs (AMD EPYC)."]}}